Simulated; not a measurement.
{"material": "amorphous Ge₂₈Sb₅Se₄₃Te₂₄", "nominal_atomic_percent": {"Ge": 28.0, "Sb": 5.0, "Se": 43.0, "Te": 24.0}, "how_its_cells_were_made": "A learned potential (a NEP) cooled 6 melts of about 100 atoms (starting temperature 1200 K) at 0.7 K/ps, under 0.3 GPa, and another, PET-MAD, annealed them. VASP, in r²SCAN+rVV10 without spin, then relaxed each glass's atoms and volume at 0 K. The melts were cooled under a load, which was chosen to bring six trial glasses near their measured densities. So fast a quench leaves more disorder than a real glass has, and the composition may really crystallise or unmix.", "cells": 6, "density": {"method": "The volume that VASP's r²SCAN+rVV10 gave after the learned potential's quench.", "known_error": "It was about 4% under the measured density in 32 chalcogenide glasses and films.", "g_per_cm3": 4.8}, "thermal_conductivity": {"method": "Calculated by the harmonic theory of Allen and Feldman, in r²SCAN+rVV10 without spin, by our plane-wave PAW DFT code. That relaxed each cell's atoms again at its volume, to 0.003 eV/Å, and found its force constants by perturbation theory, at 300 eV and Γ. They were interpolated to 4×4×4 wavevectors, with the long-ranged forces of the Born charges. Those forces are left out in cell 2, where the filled and empty levels at that k-point, which may be a defect's, lie within 0.5 eV, and the levels there are smeared by 0.05 eV. A mode's diffusivity sums its couplings to the others by the heat flux, and we gave that sum's delta function a Gaussian's standard deviation of 0.35 to 0.36 meV, which is four spacings of the lower half of the modes. The modes have Bose–Einstein statistics, and the structure is frozen at every temperature. Anharmonicity, the long free paths of sound waves, any electrons' heat and a film's interfaces are left out.", "known_error": "It usually reads low, and it failed its check on changes. For about 35 chalcogenide glasses and films at room temperature, it gave a median of about 0.75 of the measured value, and 0.6 to 1.15 for eight in ten. Most bulk selenides read about 0.7, as did Ge₂Sb₂Te₅, the best-measured film, while one laboratory's films and two Te-rich glasses mostly read high. It followed the changes among bulk Ge–Ga–Se glasses, but among like tellurides it did worse than assuming none. Other temperatures are unchecked, and many such glasses soften or crystallise below 600 K.", "numerical_tests": "In tests on about ten chalcogenide cells, another k-point moved the value at 300 K by up to 4%, and the recommended 500 eV by about 1% at most. Leaving out the Born charges' forces lowered it by 2 to 6%. VASP's force constants, with our own sum, gave 7% more in one cell. Twice the atoms moved GeSe₂'s by −1 ± 3%.", "cautions": ["Some of these results are doubtful; see the notes after them."], "at_300_k_w_per_m_k": 0.138, "its_standard_error_over_the_cells": 0.001, "by_cell_at_300_k_w_per_m_k": {"1": 0.136, "2": 0.144, "3": 0.135, "4": 0.138, "5": 0.14, "6": 0.135}, "thermal_diffusivity_at_300_k_mm2_per_s": 0.11, "by_temperature_w_per_m_k": {"100 K": 0.127, "150 K": 0.133, "200 K": 0.136, "250 K": 0.137, "300 K": 0.138, "400 K": 0.139, "500 K": 0.139, "600 K": 0.139}, "notes_on_the_results": {"cautions": ["In cells 1 and 2, some interpolated modes away from Γ are imaginary, and are left out."]}}, "minimum_thermal_conductivity": {"method": "Cahill and Pohl's formula, for comparison, with the speeds of sound from Voigt's averages of VASP's r²SCAN+rVV10 elastic constants. For those a learned potential proposed how the ions follow a strain.", "known_error": "It reads high. For about 35 chalcogenides, the value at 300 K was a median 1.3 times the measured one, and 1.1 to 2.1 for eight in ten. Such cells' Young's moduli average about 14% under the measured ones, so the speeds are probably a little low.", "longitudinal_and_transverse_speeds_km_per_s": [2.26, 1.23], "at_300_k_w_per_m_k": 0.26, "at_high_temperature_w_per_m_k": 0.26}, "thermodynamics": {"method": "Our harmonic sums over the same r²SCAN+rVV10 modes of our DFT code, at constant volume.", "known_error": "They weren't checked against measurements. They leave out anharmonicity, expansion, the glass transition and the configurational entropy.", "heat_capacity_j_per_g_k": {"100 K": 0.198, "150 K": 0.231, "200 K": 0.248, "250 K": 0.256, "300 K": 0.261, "400 K": 0.267, "500 K": 0.269, "600 K": 0.271}, "vibrational_entropy_at_300_k_j_per_k_and_mole_of_atoms": 43.0, "zero_point_energy_mev_per_atom": 24.9}, "vibrations": {"method": "Our sums over the same harmonic r²SCAN+rVV10 modes and Allen–Feldman diffusivities of our DFT code, with the cells pooled. A participation ratio is 1 where all atoms share a mode's energy equally.", "known_error": "They weren't checked against measurements. In four cells of various glasses, VASP's wavenumbers agreed within about 5 cm⁻¹ (root mean square). So small a cell describes the lowest band poorly, and overstates a localised mode's participation ratio.", "columns": ["per cent of the modes", "their mean diffusivity in mm²/s", "per cent of the conductivity at 300 K", "their mean participation ratio at Γ", "per cent of the infrared intensity at Γ, by the Born charges of cells 1, 3, 4, 5 and 6"], "by_wavenumber_per_cm": {"0 to 20": [2.8, 0.463, 12.2, 0.31, 0.2], "20 to 40": [9.5, 0.279, 25.2, 0.42, 1.3], "40 to 60": [12.0, 0.197, 22.5, 0.43, 2.1], "60 to 80": [12.6, 0.147, 17.5, 0.45, 3.3], "80 to 100": [10.4, 0.102, 9.9, 0.41, 4.3], "100 to 120": [7.1, 0.061, 4.0, 0.31, 4.4], "120 to 140": [3.7, 0.032, 1.1, 0.18, 3.6], "140 to 160": [4.4, 0.025, 1.0, 0.14, 6.4], "160 to 180": [5.7, 0.022, 1.1, 0.12, 7.3], "180 to 200": [5.3, 0.017, 0.8, 0.11, 7.1], "200 to 220": [5.2, 0.018, 0.8, 0.1, 9.3], "220 to 240": [4.6, 0.02, 0.8, 0.1, 12.3], "240 to 260": [4.9, 0.026, 1.1, 0.11, 15.4], "260 to 280": [4.8, 0.027, 1.1, 0.12, 10.5], "280 to 300": [5.0, 0.023, 0.9, 0.1, 9.1], "300 to 320": [1.9, 0.009, 0.1, 0.07, 3.2], "320 to 340": [0.1, 0.001, 0.0, 0.05, 0.0], "340 to 360": [0.1, 0.001, 0.0, 0.02, 0.2]}}, "dielectric_response": {"method": "Perturbation theory in r²SCAN+rVV10 by our DFT code, on one shifted k-point, with the ions' part from the harmonic modes at Γ. One soft mode can dominate that part in a cell, so these are medians over cells 1, 3, 4, 5 and 6.", "known_error": "These weren't checked against measurements, and defect levels in a quenched cell's gap can inflate them. In 99 chalcogenide cells the electronic constant was a median 6% above that of a method in VASP, and the static one 9%. In cells 1, 3, 4, 5 and 6, the program warned that the k-points may be too few for this response.", "electronic_dielectric_constant": 9.48, "static_dielectric_constant": 15.5, "mean_born_charges_e": {"Ge": 2.34, "Sb": 2.61, "Se": -1.47, "Te": -0.6}}, "run_times": ["r²SCAN+rVV10 relaxation, perturbation theory with a field and Allen–Feldman sums in our DFT code, 5 runs (99 to 101 atoms): 1,098 to 3,006 s each on 16 vCPUs (AMD EPYC, Intel Xeon).", "r²SCAN+rVV10 relaxation, perturbation theory and Allen–Feldman sums in our DFT code (101 atoms): 1,212 s on 16 vCPUs (AMD EPYC)."]}